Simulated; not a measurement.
{"formula": "TaON", "space_group": "C2/m", "property": "point defect", "of": {"defect": "O vacancy", "site": ["O", "4i", 0.1403, 0, 0.5065]}, "method": {"name": "HSE06 supercell at one k-point, with the atoms held where r²SCAN left them after a search in PBEsol, and corrected for its size", "program": "VASP 6.6.1, with our DFT code for the band gap and the permittivities, and pydefect 0.10.1 for the correction", "known_error": "Seven anion vacancies' levels were 0.5 eV from measured ones on average."}, "notes": ["In such a compound of Ta, HSE06's gap may be too wide as well as too narrow, and the levels' depths err with it.", "The remaining notes are on the crystal's structure and ground state.", "A real form can lie above another if it is made at high pressure or temperature. DFT can also misrank two forms, as r²SCAN puts rutile above anatase, and hcp Co above bcc.", "The gap in r²SCAN is typically 20 to 30% too narrow, by our tests."], "caution": "Some of these results are doubtful; see the notes after them.", "structure": {"cell": {"a": 13.063, "b": 3.857, "c": 6.722, "beta": 107.68}, "sites": [["Ta", "4i", 0.1023, 0, 0.2078], ["Ta", "4i", 0.1885, 0, 0.8049], ["O", "4i", 0.1403, 0, 0.5065], ["O", "4i", 0.3649, 0, 0.7892], ["N", "4i", 0.0543, 0, 0.863], ["N", "4i", 0.2586, 0, 0.1476]], "relaxed_in": "r²SCAN", "starting_structure": "a measured one from the Crystallography Open Database"}, "values": {"host_band_gap_eV": 3.38, "stable_charges": null, "transition_levels": [{"charges": "+2/+1", "above_valence_band_eV": null, "below_conduction_band_eV": null}, {"charges": "+1/0", "above_valence_band_eV": null, "below_conduction_band_eV": null}]}, "ground_state": {"method": "r²SCAN", "program": "our DFT code", "energy_above_hull_meV_per_atom": 42, "magnetic_order": "none"}, "notes_on_the_results": {"notes": ["Charges from +2 to 0 were calculated, in a supercell of 72 atoms whose images lie 9.7 Å apart. There, at one mean-value k-point, away from Γ, VASP relaxed seven defect structures with PBEsol, and then, with r²SCAN, the best at each charge that the defect held. A relaxation stops, often at its first step in the second functional, once it is predicted to gain under 4 meV more in the first or 8 meV in the second, and that gain is counted. One that runs out of steps may have up to 50 meV left. The size correction (after Kumagai and Oba) uses a static permittivity of 31 to 41 by axis. Of two sites it is on the one that is lowest at a charge of +2, by 0.92 eV in PBEsol. Its other charges were started only there, and on another site its levels may differ.", "VASP then ran HSE06 on two of the defect's structures and on the perfect cell, with the atoms held. Those are the states that were stable in r²SCAN or might become so, and the hybrid hasn't tested any other charge. The valence-band top is the perfect cell's highest level, moved by r²SCAN's step from its k-point to the true top, and the gap of 3.4 eV is HSE06's by our DFT code. These values leave out spin–orbit coupling, which hardly changes the ground state's gap.", "As the Fermi level rises through the gap, the defect's charge seems to go from +2 to +1, then 0. (+2/+1) isn't settled: at a charge of +1, the search for a trapped electron found only one that has at most a quarter of its orbital on any one atom, and whose depth this method can't give. (+1/0) isn't settled: at a charge of +1, the search for a trapped electron found only one that has at most a quarter of its orbital on any one atom, and whose depth this method can't give. It isn't known whether the defect can turn negative.", "Counting from the valence-band top, the study from r²SCAN's energies, in the same gap, has (+2/0) unsettled at 3.20 eV. Not all of that study's levels are settled.", "At a charge of +2, its 2 nearest Ta (at first 1.91 Å away) move about 0.35 Å outwards.", "The study in r²SCAN has these doubts, which the hybrid hasn't tested. With the Fermi level at the valence-band top, N on O's site and a distant vacancy of N together cost 1.2 eV less, so there this vacancy may turn into such a pair. A separate search, for the crystal's neutral vacancies, which our DFT code relaxed from a learned potential's guesses, found this defect lower, with a formation energy at the valence-band top of 2.39 eV at a charge of 0, though perhaps on another site. So a stable charge or a level may be missing or wrong here.", "The remaining notes are on the crystal's structure and ground state.", "The crystal lies 42 meV per atom above another structure of this formula, a measured one (COD 1525454) in space group P2_1/c."]}, "run_times": {"this_property": ["Our DFT code, r²SCAN single point (12 atoms, 72 k-points): 8 s on 4 vCPUs (AMD EPYC).", "Our DFT code, HSE06 single point with band energies (12 atoms, 72 k-points, bands at 7 k-points): 78 s on 16 vCPUs (AMD EPYC).", "Our DFT code, r²SCAN single point with band energies (12 atoms, 135 k-points, bands at 4 k-points): 10 s on 4 vCPUs (AMD EPYC).", "Our DFT code, r²SCAN DFPT Γ-point phonons, permittivity and Born charges with their ground state (12 atoms, 96 k-points, further k-points of its own for the field's response): 35 s on 16 vCPUs (AMD EPYC).", "pydefect, finite-size charge corrections, 10 runs: 2 to 4 s each on 4 vCPUs, summing to 27 s.", "Its runs, timed or not, include those on the perfect crystal, and the semilocal search for the defect's structures."]}}